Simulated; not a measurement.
{"formula": "AgNO3", "space_group": "R3c", "property": "point defect", "of": {"defect": "Ca on Ag's site"}, "method": {"name": "HSE06 supercell at one k-point, with the atoms held where r²SCAN left them after a search in PBEsol, and corrected for its size", "program": "VASP 6.6.1, with our DFT code for the band gap and the permittivities, and pydefect 0.10.1 for the correction"}, "notes": ["Charges from +1 to −1 were calculated, in a supercell of 60 atoms whose images lie 9.6 Å apart. There, at one mean-value k-point, away from Γ, VASP relaxed ten defect structures with PBEsol, and then, with r²SCAN, the best at each charge that the defect held. A relaxation stops, often at its first step in the second functional, once it is predicted to gain under 4 meV more in the first or 8 meV in the second, and that gain is counted. One that runs out of steps may have up to 50 meV left. The size correction (after Kumagai and Oba) uses a static permittivity of 7.4 to 7.5 by axis.", "Only the nearest neighbours are listed, so longer bonds may be left out.", "The remaining notes are on the crystal's structure and ground state.", "r²SCAN puts Cu's and Ag's filled d levels too high, so such a compound's gap is typically 0.8 to 1.5 eV too narrow, and can close."], "caution": "Some of these results are doubtful; see the notes after them.", "structure": {"cell": {"a": 5.155, "c": 16.388}, "sites": [["Ag", "6a", 0, 0, 0], ["N", "6a", 0, 0, 0.2246], ["O", "18b", 0.1263, 0.3981, 0.3907]], "relaxed_in": "r²SCAN", "starting_structure": "a calculated one from the Materials Project"}, "values": {"host_band_gap_eV": 3.58, "stable_charges": [1, 0], "further_charges_may_be_stable": true, "transition_levels": [{"charges": "+1/0", "above_valence_band_eV": 2.87, "below_conduction_band_eV": 0.71}]}, "ground_state": {"method": "r²SCAN", "program": "our DFT code", "energy_above_hull_meV_per_atom": 0, "magnetic_order": "none"}, "notes_on_the_results": {"notes": ["VASP then ran HSE06 on two of the defect's structures and on the perfect cell, with the atoms held. Those are the states that were stable in r²SCAN or might become so, and the hybrid hasn't tested any other charge. The valence-band top is the perfect cell's highest level, moved by r²SCAN's step from its k-point to the true top, and the gap of 3.6 eV is HSE06's by our DFT code.", "As the Fermi level rises through the gap, the defect's charge goes from +1 to 0. (+1/0) lies 2.87 eV above the valence-band top and 0.71 eV below the conduction-band bottom. No negative state was found to be stable in the gap (but no starting structure put a second electron into the first one's distortion).", "Counting from the valence-band top, the study from r²SCAN's energies, in the same gap, has (+1/0) at 2.44 eV. That study's energy at a charge of 0 isn't plain r²SCAN's, whose self-interaction tends to spread a carrier. The trapped electron's energy is taken from its orbital, as calculated in the same structure without that carrier. Not all of that study's levels are settled.", "At a charge of +1, it has 6 O at 2.39 Å, where Ag had 6 O at 2.41 to 2.55 Å. At a charge of 0, with one unpaired electron and 51% of the atoms' spin on one N, it has 7 O at 2.35 to 2.46 Å and 1 N at 2.85 Å, where Ag had 6 O at 2.41 to 2.55 Å, and lies 0.3 Å off the site.", "At a charge of 0, HSE06 leaves a force of 1.0 eV/Å, net of any in the perfect cell, on an atom, so that state might gain up to some tenths of an eV by relaxing. With self-interaction taken out, the study in r²SCAN traps an electron 1.14 eV from the conduction-band bottom, at a charge of 0. Methods can differ by half an eV or more on such a carrier, even on one structure.", "At a charge of −1 the extra electrons spread widely from each of the search's usual starting structures that settled in PBEsol, whose conduction band lies too low. So four distorted starting structures were relaxed again at a k-point where that band lies 0.15 eV higher. None gave a settled structure with those electrons localised in the gap. A DX centre isn't ruled out.", "HSE06 often makes so wide a gap too narrow, by a few tenths of an eV or, in the widest, by over 2 eV, so levels may lie further from one edge or both than is given, and one just inside the true gap may be missed.", "Another form of this crystal is 4 meV per atom lower, so this one may be unstable to a distortion that this supercell can't hold."], "on_the_method": {"known_error": "Twenty donors' levels were 0.13 eV from measured ones on average, but the eight deeper than 0.1 eV were 0.3 off and the worst 1.2."}}, "run_times": {"this_property": ["Our DFT code, r²SCAN single point (10 atoms, 108 k-points): 4 s on 4 vCPUs (AMD EPYC).", "Our DFT code, HSE06 single point with band energies (10 atoms, 108 k-points, bands at 1 k-point): 16 s on 16 vCPUs (AMD EPYC).", "Our DFT code, r²SCAN single point with band energies (10 atoms, 196 k-points, bands at 4 k-points): 11 s on 4 vCPUs (Intel Xeon).", "Our DFT code, r²SCAN DFPT Γ-point phonons, permittivity and Born charges with their ground state (10 atoms, 128 k-points, further k-points of its own for the field's response): 27 s on 4 vCPUs (AMD EPYC 9R45).", "pydefect, finite-size charge corrections, 16 runs: 2 to 3 s each on 4 vCPUs, summing to 42 s.", "Its runs, timed or not, include those on the perfect crystal, and the semilocal search for the defect's structures."]}}